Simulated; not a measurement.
{"formula": "Sc6AgAl2", "space_group": "P4_2/mnm", "property": "magnetic ground state among collinear orders", "method": {"name": "r²SCAN", "program": "dft", "known_error": "On metals with no moment on V to Ni or in an f shell in our tests, it told rightly whether a magnet has a net moment or is an antiferromagnet in 4 of 7, gave moments to 7 of 18 that have no magnetic order, and made weak magnets' moments several times too large. Its competing phases and elements may have used any of our builds. Put on one zero, their energies agreed within 0.13 meV per atom in nine of ten, but about one magnetic run in fifty ended in another state."}, "notes": ["The moments are spins alone, and a site's is that within a sphere whose radius is about 0.4 of its atom's shortest bond.", "A label such as Sc1 counts that element's sites, in the structure's order."], "caution": "Some of these results are doubtful; see the notes after them.", "values": {"magnetic_order": "antiferromagnetic", "kind_of_order_is_decided_in_this_method": false, "net_moment_μB_per_formula_unit": 0.0, "site_moments_μB": {"Sc1": [0.11, -0.11], "Sc2": [0.23, -0.23]}, "list_of_orders": [{"order": "parallel spins", "energy_meV_per_magnetic_atom": 0}, {"order": "the ground state's order (spins opposed in 2/5 of the Sc2–Sc2 pairs at 3.30 Å and none at 3.82 Å)", "energy_meV_per_magnetic_atom": 1.4}, {"order": "spins opposed in 2/5 of the Sc2–Sc2 pairs at 3.30 Å and all at 3.82 Å", "energy_meV_per_magnetic_atom": 7.1}]}, "structure": {"cell": {"a": 9.133, "c": 4.661}, "sites": [["Sc", "4f", 0.3716, 0.3716, 0], ["Sc", "8i", 0.0252, 0.3194, 0], ["Ag", "2a", 0, 0, 0], ["Al", "4g", 0.2967, 0.7033, 0]], "relaxed_in": "r²SCAN", "starting_structure": "a calculated one from the Alexandria database"}, "ground_state": {"method": "r²SCAN", "program": "dft", "energy_above_hull_meV_per_atom": 72}, "notes_on_the_results": {"notes": ["By their coarse meshes of k-points, the list's energies can be several meV off.", "The magnetic order is undecided, since the lowest states are too close to rank with confidence. One of them has a net moment of 1.8 μB per formula unit, and the values are for another. Spins are opposed in half of the Sc2–Sc2 pairs at 3.31 Å and in none at 3.33 Å. The spins form (001) layers 2.3 Å apart, two up and two down. DFT often gives a metal weak moments that the real one lacks, so this one's may not be real.", "This is the lowest state found from 17 collinear starts. The list's distances and energies, per magnetic atom, are from rougher runs with fewer k-points, on the structure relaxed from parallel spins. With the two compared states relaxed and with the full k-points, this state lies 0.4 meV per magnetic atom below parallel spins. The list leaves out further states, from +7.3 up. The atoms that count as magnetic here are 2/3 of the Sc.", "In its magnetic order, a distortion shifts atoms by up to 0.01 Å, which is averaged out in the structure that is given."]}}